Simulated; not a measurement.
{"formula": "BaSr3Zn4", "space_group": "P4/mmm", "property": "Bader charges", "method": {"name": "r²SCAN, with Bader's analysis of the density", "program": "our DFT code", "known_error": "In our tests on over 100 crystals, our DFT code's and VASP's mean charges of an element differed by 0.01 e in the median, and by about 0.3 e at most, in perchlorates, where our DFT code's match a calculation with all the electrons."}, "notes": ["A Bader charge is not an oxidation state: in a salt it's usually smaller, and in an alloy it also counts how the atoms share the space.", "Our own script averages the atoms' charges, and gives any maximum of the density on a bond between two like atoms of a non-metal or metalloid to those atoms.", "Electrons between the atoms, as in an electride, count as an atom's unless the density has a maximum there."], "structure": {"cell": {"a": 5.581, "c": 7.827}, "sites": [["Ba", "1a", 0, 0, 0], ["Sr", "1b", 0, 0, 0.5], ["Sr", "1c", 0.5, 0.5, 0], ["Sr", "1d", 0.5, 0.5, 0.5], ["Zn", "4i", 0, 0.5, 0.2594]], "relaxed_in": "r²SCAN", "starting_structure": "a calculated one from the Alexandria database"}, "values": {"mean_charges_e": {"Ba": 1.0, "Sr": 1.23, "Zn": -1.18}, "mean_basin_volumes_Å3": {"Ba": 30.2, "Sr": 22.5, "Zn": 36.5}}, "ground_state": {"method": "r²SCAN", "program": "our DFT code", "energy_above_hull_meV_per_atom": 43, "magnetic_order": "none"}, "run_times": {"this_property": ["Our DFT code, r²SCAN single point with Bader charges (8 atoms, 392 k-points): 20 s on 4 vCPUs (AMD EPYC)."]}}